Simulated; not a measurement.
{"formula": "Ca3Gd4O9", "space_group": "R3", "property": "infrared spectrum", "method": {"name": "r²SCAN, from the harmonic vibrations at Γ and the Born charges, with those charges from Berry phases, and with the electronic permittivity in HSE06", "program": "dft", "known_error": "In our tests of r²SCAN on 200 measured infrared and Raman lines of 41 crystals, half of the frequencies were within 1.6% and nine in ten within 7%, soft ones worst, but no intensity was compared with a measurement; none of those tests was on a magnet."}, "notes": ["In our tests HSE06's electronic permittivity was 5% below the measured one in MnO, and 7 to 25% below PBEsol+U's in four oxides.", "By symmetry, the optical modes are 15A + 15E, seen in both Raman and infrared spectra.", "Only a few kinds of bond are examined in naming a mode's motion, so it may also stretch others.", "The lines are at their harmonic, transverse frequencies. Stability away from Γ wasn't calculated. Intensities are areas, averaged over directions and for a mole of the formula as it's written. A relative one has the largest as 100. Brackets give the direction of the field that is absorbed. Only the main shares of the kinetic energy are given.", "The remaining notes are on the crystal's structure and ground state.", "The gap in r²SCAN is typically 20 to 30% too narrow, by our tests.", "r²SCAN can choose the wrong magnetic order, or give one to a crystal that really has none."], "caution": "The crystal's structure or ground state is in some doubt; see the notes after the results.", "structure": {"cell": {"a": 5.839, "c": 25.449}, "sites": [["Ca", "3a", 0, 0, 0], ["Ca", "3a", 0, 0, 0.1812], ["Ca", "3a", 0, 0, 0.5652], ["Gd", "3a", 0, 0, 0.3083], ["Gd", "3a", 0, 0, 0.4352], ["Gd", "3a", 0, 0, 0.7425], ["Gd", "3a", 0, 0, 0.8732], ["O", "9b", 0.023, 0.6506, 0.0372], ["O", "9b", 0.0411, 0.3372, 0.9236], ["O", "9b", 0.0436, 0.7079, 0.485]], "relaxed_in": "r²SCAN", "starting_structure": "a guess, made by putting other elements into a known structure and scaling its cell"}, "values": {"infrared_active_lines": 30, "strongest_line_cm-1": 338, "its_intensity_km_per_mol": 3485, "total_intensity_km_per_mol": 13103, "highest_polar_longitudinal_frequency_cm-1": 644, "lines": [{"frequency_cm-1": 63, "symmetry": "E (⊥ c)", "relative_intensity": 11, "raman_active": true, "kinetic_energy": "O 46%, Gd 39%"}, {"frequency_cm-1": 81, "symmetry": "E (⊥ c)", "relative_intensity": 0, "raman_active": true, "kinetic_energy": "O 50%, Gd 37%"}, {"frequency_cm-1": 88, "symmetry": "A (∥ c)", "relative_intensity": 0, "raman_active": true, "kinetic_energy": "Gd 70%, Ca 27%"}, {"frequency_cm-1": 119, "symmetry": "E (⊥ c)", "relative_intensity": 20, "raman_active": true, "kinetic_energy": "Gd 46%, O 43%", "motion": "stretches Ca–O"}, {"frequency_cm-1": 126, "symmetry": "A (∥ c)", "relative_intensity": 8, "raman_active": true, "kinetic_energy": "Gd 49%, Ca 39%"}, {"frequency_cm-1": 130, "symmetry": "E (⊥ c)", "relative_intensity": 4, "raman_active": true, "kinetic_energy": "Gd 57%, O 35%"}, {"frequency_cm-1": 140, "symmetry": "A (∥ c)", "relative_intensity": 0, "raman_active": true, "kinetic_energy": "Ca 60%, Gd 36%"}, {"frequency_cm-1": 164, "symmetry": "A (∥ c)", "relative_intensity": 13, "raman_active": true, "kinetic_energy": "Ca 50%, Gd 33%, O 17%", "motion": "stretches Ca–O"}, {"frequency_cm-1": 181, "symmetry": "E (⊥ c)", "relative_intensity": 2, "raman_active": true, "kinetic_energy": "Gd 77%"}, {"frequency_cm-1": 193, "symmetry": "A (∥ c)", "relative_intensity": 49, "raman_active": true, "kinetic_energy": "O 56%, Gd 41%"}, {"frequency_cm-1": 204, "symmetry": "A (∥ c)", "relative_intensity": 0, "raman_active": true, "kinetic_energy": "Gd 48%, Ca 41%"}, {"frequency_cm-1": 222, "symmetry": "E (⊥ c)", "relative_intensity": 0, "raman_active": true, "kinetic_energy": "Ca 61%, Gd 29%"}, {"frequency_cm-1": 229, "symmetry": "E (⊥ c)", "relative_intensity": 0, "raman_active": true, "kinetic_energy": "Ca 41%, O 32%, Gd 26%"}, {"frequency_cm-1": 231, "symmetry": "A (∥ c)", "relative_intensity": 8, "raman_active": true, "kinetic_energy": "Ca 45%, Gd 35%, O 20%"}, {"frequency_cm-1": 270, "symmetry": "E (⊥ c)", "relative_intensity": 12, "raman_active": true, "kinetic_energy": "O 55%, Ca 39%"}, {"frequency_cm-1": 275, "symmetry": "E (⊥ c)", "relative_intensity": 10, "raman_active": true, "kinetic_energy": "Ca 68%, O 30%"}, {"frequency_cm-1": 275, "symmetry": "A (∥ c)", "relative_intensity": 1, "raman_active": true, "kinetic_energy": "O 93%"}, {"frequency_cm-1": 305, "symmetry": "A (∥ c)", "relative_intensity": 0, "raman_active": true, "kinetic_energy": "O 89%"}, {"frequency_cm-1": 338, "symmetry": "E (⊥ c)", "relative_intensity": 100, "raman_active": true, "kinetic_energy": "O 86%", "motion": "stretches Ca–O and Gd–O"}, {"frequency_cm-1": 353, "symmetry": "E (⊥ c)", "relative_intensity": 14, "raman_active": true, "kinetic_energy": "O 96%"}, {"frequency_cm-1": 360, "symmetry": "A (∥ c)", "relative_intensity": 0, "raman_active": true, "kinetic_energy": "O 97%", "motion": "stretches Ca–O"}, {"frequency_cm-1": 383, "symmetry": "E (⊥ c)", "relative_intensity": 20, "raman_active": true, "kinetic_energy": "O 93%", "motion": "stretches Ca–O"}, {"frequency_cm-1": 407, "symmetry": "A (∥ c)", "relative_intensity": 0, "raman_active": true, "kinetic_energy": "O 97%", "motion": "stretches Ca–O"}, {"frequency_cm-1": 414, "symmetry": "E (⊥ c)", "relative_intensity": 29, "raman_active": true, "kinetic_energy": "O 97%", "motion": "stretches Gd–O"}, {"frequency_cm-1": 416, "symmetry": "A (∥ c)", "relative_intensity": 12, "raman_active": true, "kinetic_energy": "O 93%", "motion": "stretches Ca–O and Gd–O"}, {"frequency_cm-1": 458, "symmetry": "E (⊥ c)", "relative_intensity": 26, "raman_active": true, "kinetic_energy": "O 98%", "motion": "stretches Gd–O"}, {"frequency_cm-1": 473, "symmetry": "E (⊥ c)", "relative_intensity": 1, "raman_active": true, "kinetic_energy": "O 99%", "motion": "stretches Gd–O"}, {"frequency_cm-1": 500, "symmetry": "A (∥ c)", "relative_intensity": 31, "raman_active": true, "kinetic_energy": "O 98%", "motion": "stretches Gd–O"}, {"frequency_cm-1": 597, "symmetry": "A (∥ c)", "relative_intensity": 1, "raman_active": true, "kinetic_energy": "O 96%", "motion": "stretches Gd–O"}, {"frequency_cm-1": 642, "symmetry": "A (∥ c)", "relative_intensity": 0, "raman_active": true, "kinetic_energy": "O 98%", "motion": "stretches Gd–O"}]}, "ground_state": {"method": "r²SCAN", "program": "dft", "energy_above_hull_meV_per_atom": 143, "magnetic_order": "antiferromagnetic", "kind_of_order_is_decided_in_this_method": false}, "notes_on_the_results": {"notes": ["The Born charges, as means over directions and each element's atoms, are 2.37 for Ca, 3.77 for Gd and −2.47 for O. A line's dipole needn't follow from the mean Born charges, since their principal values run from 3.22 to 4.63 for Gd and from −3.51 to −1.70 for O.", "The remaining notes are on the crystal's structure and ground state.", "The crystal's relaxation moved far from the starting structure.", "The magnetic order is undecided, since the lowest states are too close to rank with confidence.", "The gap depends on the order: in r²SCAN and on the same k-points, another state, with a net moment of 14.0 μB per formula unit, has a gap that is 0.17 eV narrower."]}, "run_times": {"this_property": ["r²SCAN finite-difference Γ-point phonons with their ground state (32 atoms, 25 k-points, spin-polarised): 62 min on 16 vCPUs (AMD EPYC).", "r²SCAN single point with Berry-phase polarisation, 33 runs (32 atoms, 4×4×4 k-mesh, spin-polarised): 2.6 to 6.2 min each on 16 vCPUs (AMD EPYC), summing to 2.7 h.", "HSE06 single point (32 atoms, 16 k-points, spin-polarised): 2.0 min on 16 vCPUs (AMD EPYC).", "HSE06 DFPT permittivity and Born charges with their ground state (32 atoms, 16 k-points, spin-polarised): 37 min on 32 vCPUs (AMD EPYC).", "Together these used 80 vCPU-hours."]}}